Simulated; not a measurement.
{"formula": "Y8GaP3Se4", "space_group": "R-3m", "property": "Bader charges", "method": {"name": "r²SCAN, with Bader's analysis of the density", "program": "our DFT code", "known_error": "In our tests on over 100 crystals, our DFT code's and VASP's mean charges of an element differed by 0.01 e in the median, and by about 0.3 e at most, in perchlorates, where our DFT code's match a calculation with all the electrons."}, "notes": ["Sites are numbered by element in the order of the structure's list, and are given only where an element's atoms differ by 0.05 e or more.", "A Bader charge is not an oxidation state: in a salt it's usually smaller, and in an alloy it also counts how the atoms share the space.", "Our own script averages the atoms' charges, and gives any maximum of the density on a bond between two like atoms of a non-metal or metalloid to those atoms.", "Electrons between the atoms, as in an electride, count as an atom's unless the density has a maximum there."], "values": {"mean_charges_e": {"Y": 1.77, "Ga": -2.11, "P": -2.01, "Se": -1.5}, "charges_of_unlike_sites_e": {"Y1": 1.83, "Y2": 1.75}, "mean_basin_volumes_Å3": {"Y": 15.8, "Ga": 32.8, "P": 31.2, "Se": 32.5}}, "structure": {"cell": {"a": 8.112, "c": 20.138}, "sites": [["Y", "6c", 0, 0, 0.2572], ["Y", "18h", 0.1667, 0.8333, 0.589], ["Ga", "3a", 0, 0, 0], ["P", "9e", 0.5, 0, 0], ["Se", "3b", 0, 0, 0.5], ["Se", "9d", 0.5, 0, 0.5]], "relaxed_in": "r²SCAN", "starting_structure": "a calculated one from the Alexandria database"}, "ground_state": {"method": "r²SCAN", "program": "our DFT code", "energy_above_hull_meV_per_atom": 18, "magnetic_order": "none"}, "run_times": {"this_property": ["Our DFT code, r²SCAN single point with Bader charges (16 atoms, 8×8×8 k-mesh): 22 s on 16 vCPUs (AMD EPYC)."]}}